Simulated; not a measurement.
{"property": "cleavage", "host": "WSi2", "host_structure": "C11b", "plane": "(1 1 1)", "series": ["The cleavage of C11b WSi2", "The cleavage of C11b crystals on (1 1 1)"], "definition": "The work of separation is the energy to part the crystal at a cut, per unit area, and so is the sum of the two new faces' energies. The rigid one moves the two sides apart with no atom relaxed, and the traction is its slope with the opening. The cut is the one with the lowest relaxed work that was found in the plane's own cell, and the lowest work also counts any wider cell that was searched. Griffith's toughness is the stress intensity at which a sharp mode-I crack on this plane releases the lowest work, by anisotropic elasticity in plane strain. It is given as a range over the directions of the crack's front. It leaves out lattice trapping and plastic flow, so a ductile metal's real toughness is far higher. The z axis is the plane's normal, so a slab's upper face is (1 1 1).", "method": "r²SCAN in VASP 6.6.1 (a patched build), on 45 atoms that are 16.3 Å thick, in a cell of 4.54 × 8.44 Å at 74°, with about 12.5 Å of vacuum once they're apart. The learned potential PET-MAD ranked 7 cuts of the plane's own cell, and searched the lowest for other forms, in 132 relaxations from shakes and bursts of heat. No wider cell was searched. r²SCAN then relaxed the starts that are listed, and every value and structure here is DFT's. No atom was added or removed, and a reconstruction of a longer period would be missed. Proposed forms in which a layer peels off were left out, since in a metastable crystal they begin another phase. So were clean faces on which the search's heat or hard shakes had put an atom on another element's site, or sunk one metal below another, which takes diffusion. The slab's middle, with 11 of its atoms, was held as in the crystal. The rest was relaxed on 27 k-points, and the energy is on 63 k-points, with Methfessel–Paxton smearing of 0.2 eV and, where its faces differ, a dipole correction. A relaxation had that only if the slab has a gap and its two vacuum levels differ by over 1 eV. The closed cell has the same points in the plane, and its cut was opened by lengthening its third vector, with fewer points along that as it opens, which can move the curve's tail by up to 3% of the work. All values are from plane waves to 600 eV and the PAW datasets W_sv_GW and Si. Stresses were corrected for the basis's Pulay stress. Moments, parallel on each face, were tried on any d elements among the atoms that lose bonds. A magnetic state is given if it's over 4 meV lower, so where moments are just setting in, a traction can be too high by a few per cent of the peak. PBEsol, RPBE and r²SCAN+rVV10 repeated the key energies, and the traction at r²SCAN's peak, as single points on its structures, strained to their own lattices, but for r²SCAN+rVV10, which is on r²SCAN's. The other functionals had the starting moments of r²SCAN's magnetic states, and tried no others. Bader's charges are from critic2. Neighbours are listed out to 3.14 Å, or to 1.22 times the nearest one's distance if that is more, and gaps are those on the k-mesh. There is no spin–orbit coupling, zero-point motion or temperature.", "known_errors": "The main method missed its check against published measurements, most of them taken from abstracts or at second hand: Griffith's toughness was off by 64% (1.3 MPa√m) at the median of 12 measured planes of metallic crystals, and too low in 9, as plastic flow adds to the real one, and the order was right in 60% of the pairs whose measurements differ by over 30%. The plane of lowest toughness was one that is seen to cleave most readily in 36 of 47 crystals. In a sample of planes, a finer k-mesh or a thicker slab moved the work by under 1%, but by 3% where a face reconstructs deeply. Single points in a second code, our DFT code, on the same structures gave most works within 2%, and all within about 4%. With dispersion a slab still attracts its images: twice the vacuum raised such functionals' works by up to 0.013 J/m², which is 3% of a layered crystal's. A harder search of the wider cells was then added wherever a wider form competes, except in metallic elements, but such a plane may have a still lower one. The traction is that of the cut of the lowest rigid work, and on the learned potential another cut's peak is over 10% lower in 4% of planes.", "rigid_work_of_separation_J_per_m2": {"r2SCAN": 5.68, "PBEsol": 5.96, "RPBE": 4.97, "r2SCAN+rVV10": 6.29}, "relaxed_work_of_separation_J_per_m2": {"r2SCAN": 5.08, "PBEsol": 5.44, "RPBE": 4.42, "r2SCAN+rVV10": 5.69}, "agreement_on_the_lowest_work": "The methods span 1.27 J/m², or 25% of their mean size.", "peak_traction_GPa": {"r2SCAN": 41.3, "PBEsol": 42.1, "RPBE": 37.5, "r2SCAN+rVV10": 42.5}, "agreement_on_the_traction": "The methods span 5 GPa, or 12% of their mean size.", "opening_at_the_peak_r2SCAN_ang": 0.6, "Griffith_toughness_r2SCAN_MPa_sqrt_m": [1.54, 1.61], "stiffness_along_the_normal_r2SCAN_GPa": 511, "cut": {"bonds_broken_in_the_cell": "10 W–Si of 2.61 Å, 6 Si–Si of 2.63 Å", "outermost_atoms": "1 Si on both faces", "gap_between_its_atomic_planes_ang": 0.37, "bonds_broken_per_nm2": 43.4, "rigid_work_per_broken_bond_r2SCAN_eV": 0.82}, "perfect_crystal_r2SCAN": {"space_group": "I4/mmm (139)", "conventional_cell_to_which_the_indices_refer": {"a_ang": 3.211, "c_ang": 7.8}, "atoms": [{"element": "Si", "neighbours_ang": "1 Si at 2.576, 5 W at 2.611, 4 Si at 2.628", "bader_charge_e": -0.04}, {"element": "W", "neighbours_ang": "10 Si at 2.611", "bader_charge_e": 0.07}]}, "rigid_opening_r2SCAN": {"columns": ["opening_ang", "energy_J_per_m2", "traction_GPa"], "rows": ["0 | 0.0 | -0.05", "0.15 | 0.179 | 22.0", "0.3 | 0.61 | 34.2", "0.45 | 1.173 | 39.9", "0.6 | 1.786 | 41.3", "0.8 | 2.593 | 38.9", "1.05 | 3.491 | 32.6", "1.4 | 4.429 | 20.8", "1.9 | 5.119 | 8.57", "2.6 | 5.471 | 2.7", "3.6 | 5.619 | 0.76", "apart | 5.681 | –"]}, "starts_on_the_coarser_mesh_r2SCAN": [{"start": "the rigid cut", "work_J_per_m2": 5.08, "ended": "as the one given"}, {"start": "the rigid cut", "cut": {"bonds_broken_in_the_cell": "1 Si–Si of 2.58 Å, 11 W–Si of 2.61 Å, 4 Si–Si of 2.63 Å", "outermost_atoms": "1 Si on the upper face and 1 W on the lower", "gap_between_its_atomic_planes_ang": 0.36}, "work_J_per_m2": 5.4}, {"start": "a shake of the best", "work_J_per_m2": 5.08}], "relaxed_slab_r2SCAN": {"work_function_eV": 4.55, "outermost_atoms_of_either_face": [{"element": "Si", "depth_ang": 0.0, "moved_outwards_ang": 0.2, "moved_sideways_ang": 0.38, "neighbours_ang": "1 Si at 2.336, 2 W at 2.499, 1 W at 2.771, 1 Si at 3.062", "bader_charge_e": -0.16}, {"element": "W", "depth_ang": 0.67, "moved_outwards_ang": -0.11, "moved_sideways_ang": 0.05, "neighbours_ang": "1 Si at 2.447, 3 Si at 2.502, 3 Si at 2.642", "bader_charge_e": 0.16}, {"element": "Si", "depth_ang": 0.96, "moved_outwards_ang": -0.04, "moved_sideways_ang": 0.04, "neighbours_ang": "1 Si at 2.336, 1 W at 2.565, 1 Si at 2.576, 2 Si at 2.606, 1 W at 2.626, 2 W at 2.645", "bader_charge_e": -0.2}, {"element": "Si", "depth_ang": 1.3, "moved_outwards_ang": -0.01, "moved_sideways_ang": 0.0, "neighbours_ang": "1 Si at 2.516, 2 Si at 2.606, 2 W at 2.611, 2 W at 2.632, 1 Si at 2.630", "bader_charge_e": -0.09}, {"element": "W", "depth_ang": 1.8, "moved_outwards_ang": -0.15, "moved_sideways_ang": 0.05, "neighbours_ang": "1 Si at 2.482, 1 Si at 2.501, 1 Si at 2.539, 1 Si at 2.565, 2 Si at 2.589, 2 Si at 2.611, 2 W at 3.128", "bader_charge_e": 0.08}], "structure": {"cell_ang": [[4.54, 0.0, 0.0], [2.27, 8.124, 0.0], [0.0, 0.0, 28.5]], "atoms_ang": ["Si 0.000 -2.887 6.049", "W 0.000 4.432 6.715", "Si 0.000 -5.017 7.008", "Si 0.000 1.873 7.348", "W 0.000 8.807 7.847", "Si 0.000 -0.549 8.027", "Si 0.000 6.307 8.288", "W 0.000 13.140 8.812", "Si 0.000 3.798 9.141", "Si 0.000 10.665 9.521", "W 0.000 17.540 9.910", "Si 0.000 8.155 10.242", "Si 0.000 15.025 10.567", "W 0.000 21.910 10.978", "Si 0.000 12.542 11.321", "Si 0.000 19.410 11.697", "W 0.000 26.276 12.071", "Si 0.000 16.915 12.419", "Si 0.000 23.767 12.789", "W 0.000 30.654 13.149", "Si 0.000 21.294 13.509", "Si 0.000 28.146 13.879", "W 0.000 35.033 14.239", "Si 0.000 25.673 14.599", "Si 0.000 32.525 14.969", "W 0.000 39.413 15.329", "Si 0.000 30.052 15.689", "Si 0.000 36.904 16.059", "W 0.000 43.791 16.407", "Si 0.000 34.409 16.782", "Si 0.000 41.277 17.158", "W 0.000 48.157 17.500", "Si 0.000 38.794 17.912", "Si 0.000 45.664 18.236", "W 0.000 52.526 18.568", "Si 0.000 43.154 18.957", "Si 0.000 50.022 19.338", "W 0.000 56.927 19.667", "Si 0.000 47.512 20.190", "Si 0.000 54.368 20.451", "W 0.000 61.260 20.631", "Si 0.000 51.946 21.130", "Si 0.000 58.836 21.470", "W 0.000 65.635 21.763", "Si 0.000 56.706 22.429"]}}, "run_times": ["r²SCAN relaxation of the crystal, in VASP (3 atoms): 480 s on 16 vCPUs (AMD EPYC).", "a search of cuts and their faces on the learned potential PET-MAD (45 atoms): 584 s on 16 vCPUs (AMD EPYC).", "r²SCAN relaxation of a slab, in VASP, 2 runs (45 atoms): 3,067 to 3,958 s each on 32 vCPUs (AMD EPYC).", "r²SCAN trial of moments, in VASP (45 atoms): 1,994 s on 32 vCPUs (AMD EPYC).", "r²SCAN relaxation of a slab, from a shake, in VASP (45 atoms): 2,826 s on 32 vCPUs (Intel Xeon).", "r²SCAN single point of a slab, in VASP, 4 runs (45 atoms): 327 to 3,530 s each on 32 vCPUs (AMD EPYC, Intel Xeon).", "r²SCAN single point of the closed cell, in VASP (45 atoms): 1,005 s on 32 vCPUs (Intel Xeon).", "r²SCAN single point of a partly opened cut, in VASP, 10 runs (45 atoms): 653 to 1,263 s each on 32 vCPUs (AMD EPYC, Intel Xeon).", "PBEsol relaxation of the crystal, in VASP (3 atoms): 55 s on 16 vCPUs (AMD EPYC).", "PBEsol single point of the closed cell, in VASP (45 atoms): 1,231 s on 32 vCPUs (AMD EPYC).", "PBEsol single point of a slab, in VASP, 2 runs (45 atoms): 923 to 926 s each on 32 vCPUs (AMD EPYC, Intel Xeon).", "PBEsol single point of a partly opened cut, in VASP (45 atoms): 634 s on 32 vCPUs (AMD EPYC).", "RPBE relaxation of the crystal, in VASP (3 atoms): 82 s on 16 vCPUs (AMD EPYC).", "RPBE single point of the closed cell, in VASP (45 atoms): 466 s on 32 vCPUs (Intel Xeon).", "RPBE single point of a slab, in VASP, 2 runs (45 atoms): 798 to 868 s each on 32 vCPUs (AMD EPYC, Intel Xeon).", "RPBE single point of a partly opened cut, in VASP (45 atoms): 900 s on 32 vCPUs (AMD EPYC).", "r²SCAN+rVV10 single point of the closed cell, in VASP (45 atoms): 1,024 s on 32 vCPUs (AMD EPYC).", "r²SCAN+rVV10 single point of a slab, in VASP, 2 runs (45 atoms): 805 to 1,178 s each on 32 vCPUs (AMD EPYC).", "r²SCAN+rVV10 single point of a partly opened cut, in VASP (45 atoms): 985 s on 32 vCPUs (AMD EPYC).", "r²SCAN phonons and stiffness of the unstrained crystal, in VASP (24 atoms): 1,461 s on 32 vCPUs (AMD EPYC)."]}